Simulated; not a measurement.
{"formula": "BaSnSeS", "space_group": "P6_3mc", "property": "effective masses", "method": {"name": "r²SCAN+rVV10 without spin–orbit coupling or phonons, as the bare bands' conductivity masses, averaged over each edge's carriers at 300 K", "program": "The DFT code and BoltzTraP2 26.3.1", "known_error": "In our tests against HSE06 with spin–orbit coupling, r²SCAN's mean masses were 8% off for the electrons of 12 semiconductors and 13% off for the holes of nine, which were mostly too light."}, "notes": ["A carrier's mass is the harmonic mean over directions.", "The distance to the next band is the least at one k-point, among the states within 0.1 eV of the edge.", "Spin–orbit coupling on its heavy atoms can change the masses markedly.", "Coordinates of k are in the reciprocal axes of the conventional cell."], "caution": "The crystal's structure or ground state is in some doubt; see the notes after the results.", "values": {"electron_mass_mₑ": 1.6, "electron_masses_by_direction_mₑ": {"in the ab plane": 1.2, "along c": 5.5}, "electron_density_of_states_mass_mₑ": 5.9, "effective_density_of_conduction_states_at_300_K_per_cm3": 3.6e+20, "conduction_bottom_at": "near k = (0.12, 0, 0)", "distance_to_the_next_conduction_band_eV": 0.0, "hole_mass_mₑ": 0.22, "hole_masses_by_direction_mₑ": {"in the ab plane": 0.23, "along c": 0.21}, "hole_density_of_states_mass_mₑ": 0.33, "effective_density_of_valence_states_at_300_K_per_cm3": 4.8e+18, "valence_top_at": "K", "distance_to_the_next_valence_band_eV": 0.45}, "structure": {"cell": {"a": 5.077, "c": 11.851}, "sites": [["Ba", "2b", "1/3", "2/3", 0], ["Sn", "2a", 0, 0, 0.2239], ["Se", "2b", "1/3", "2/3", 0.6984], ["S", "2a", 0, 0, 0.4322]], "relaxed_in": "r²SCAN+rVV10", "starting_structure": "a calculated one from the Alexandria database"}, "ground_state": {"method": "r²SCAN+rVV10", "program": "dft", "energy_above_hull_meV_per_atom": 147, "magnetic_order": "none"}, "notes_on_the_results": {"notes": ["The remaining notes are on the crystal's structure and ground state.", "At its size, the gap in r²SCAN+rVV10 is typically 20 to 40% too narrow, by our tests, and can be under half the real one."]}, "run_times": {"this_property": ["r²SCAN+rVV10 single point with band energies, 2 runs (8 atoms, 50 k-points): 10 s (bands at 1 k-point) and 17 s (bands at 30 k-points) on 4 vCPUs.", "r²SCAN+rVV10 single point with band energies, 5 runs (8 atoms, 50 k-points): from 10 s (bands at 144 k-points) to 18 s (bands at 320 k-points) on 16 vCPUs (AMD EPYC), summing to 63 s.", "BoltzTraP2, band interpolation and Boltzmann transport (8 atoms, 6 bands, 529 irreducible k-points): 29 s on 4 vCPUs (AMD EPYC).", "Together these used 21 vCPU-minutes."]}}